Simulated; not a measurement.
{"formula": "C13H15N3O2S", "space_group": "P-1", "property": "Bader charges", "method": {"name": "r²SCAN+rVV10, with Bader's analysis of the density", "program": "our DFT code", "known_error": "In our tests on over 100 crystals, our DFT code's and VASP's mean charges of an element differed by 0.01 e in the median, and by about 0.3 e at most, in perchlorates, where our DFT code's match a calculation with all the electrons."}, "notes": ["Sites are numbered by element in the order of the structure's list, and are given only where an element's atoms differ by 0.05 e or more.", "A Bader charge is not an oxidation state: in a salt it's usually smaller, and in an alloy it also counts how the atoms share the space.", "Our own script averages the atoms' charges, and gives any maximum of the density on a bond between two like atoms of a non-metal or metalloid to those atoms.", "The remaining notes are on the crystal's structure and ground state.", "In a crystal of molecules, the gap in r²SCAN+rVV10 was typically 35 to 45% narrower than by G₀W₀ in our tests."], "structure": {"cell": {"a": 7.517, "b": 8.529, "c": 10.678, "alpha": 82.42, "beta": 71.62, "gamma": 76.83}, "sites": [["C", "2i", 0.0784, 0.4799, 0.2416], ["C", "2i", 0.1278, 0.0259, 0.6104], ["C", "2i", 0.1228, 0.776, 0.0571], ["C", "2i", 0.1421, 0.1751, 0.5414], ["C", "2i", 0.1823, 0.4713, 0.0971], ["C", "2i", 0.2032, 0.6094, 0.0109], ["C", "2i", 0.2515, 0.9556, 0.6841], ["C", "2i", 0.2421, 0.1678, 0.1228], ["C", "2i", 0.2631, 0.3224, 0.0413], ["C", "2i", 0.282, 0.2543, 0.545], ["C", "2i", 0.3714, 0.4497, 0.8416], ["C", "2i", 0.3898, 0.0353, 0.6908], ["C", "2i", 0.4043, 0.1831, 0.6202], ["H", "2i", 0.0324, 0.593, 0.7275], ["H", "2i", -0.0328, 0.7952, 0.0998], ["H", "2i", 0.0168, 0.9658, 0.6082], ["H", "2i", 0.011, 0.6031, 0.2671], ["H", "2i", 0.0413, 0.2314, 0.4874], ["H", "2i", 0.0974, 0.1461, 0.1419], ["H", "2i", 0.158, 0.8646, 0.9745], ["H", "2i", 0.1769, 0.4342, 0.3008], ["H", "2i", 0.1808, 0.7961, 0.1342], ["H", "2i", 0.2423, 0.8387, 0.737], ["H", "2i", 0.293, 0.3717, 0.4936], ["H", "2i", 0.3429, 0.0663, 0.0719], ["H", "2i", 0.2613, 0.1716, 0.2194], ["H", "2i", 0.4357, 0.5435, 0.6482], ["H", "2i", 0.4852, -0.0151, 0.7497], ["O", "2i", 0.2963, 0.8214, 0.3063], ["O", "2i", 0.3347, 0.6505, 0.5065], ["N", "2i", 0.2981, 0.598, 0.882], ["N", "2i", 0.3588, 0.3108, 0.9124], ["N", "2i", 0.4738, 0.4456, 0.7072], ["S", "2i", 0.4185, 0.7171, 0.3746]], "relaxed_in": "r²SCAN+rVV10", "starting_structure": "a measured one from the Crystallography Open Database"}, "values": {"mean_charges_e": {"C": 0.18, "H": 0.09, "O": -1.39, "N": -1.35, "S": 3.17}, "charges_of_unlike_sites_e": {"C1": -0.02, "C2": -0.02, "C3": -0.04, "C4": -0.02, "C5": 0.0, "C6": 0.56, "C7": -0.03, "C8": -0.02, "C9": 0.56, "C10": -0.03, "C11": 1.63, "C12": -0.01, "C13": -0.21, "H1": 0.03, "H2": 0.04, "H3": 0.07, "H4": 0.04, "H5": 0.07, "H6": 0.05, "H7": 0.03, "H8": 0.02, "H9": 0.09, "H10": 0.1, "H11": 0.08, "H12": 0.05, "H13": 0.03, "H14": 0.5, "H15": 0.09, "N1": -1.3, "N2": -1.29, "N3": -1.46}, "mean_basin_volumes_Å3": {"C": 9.9, "H": 6.3, "O": 17.2, "N": 15.8, "S": 5.6}}, "ground_state": {"method": "r²SCAN+rVV10", "program": "our DFT code", "energy_above_hull_meV_per_atom": 198, "magnetic_order": "none"}, "notes_on_the_results": {"notes": ["The remaining notes are on the crystal's structure and ground state.", "Its volume ends 7% smaller than in the measured structure from which it began. The calculation leaves out thermal and zero-point expansion."]}, "run_times": {"this_property": ["Our DFT code, r²SCAN+rVV10 single point with Bader charges (68 atoms, 75 k-points): 57 s on 16 vCPUs (Intel Xeon)."]}}